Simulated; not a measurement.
{"formula": "C3H12BiCl3N6S3", "space_group": "Cc", "property": "Bader charges", "method": {"name": "r²SCAN+rVV10, with Bader's analysis of the density", "program": "our DFT code", "known_error": "In our tests on over 100 crystals, our DFT code's and VASP's mean charges of an element differed by 0.01 e in the median, and by about 0.3 e at most, in perchlorates, where our DFT code's match a calculation with all the electrons."}, "notes": ["Sites are numbered by element in the order of the structure's list, and are given only where an element's atoms differ by 0.05 e or more.", "A Bader charge is not an oxidation state: in a salt it's usually smaller, and in an alloy it also counts how the atoms share the space.", "Our own script averages the atoms' charges, and gives any maximum of the density on a bond between two like atoms of a non-metal or metalloid to those atoms.", "The values leave out spin–orbit coupling.", "The remaining notes are on the crystal's structure and ground state.", "Without spin–orbit coupling, the gap in r²SCAN+rVV10 of a compound of Pb, Bi or Po can be far wider than the real one, as it is in PbTe and Bi₂Te₃.", "With spin–orbit coupling a gap in r²SCAN+rVV10 is usually too narrow, so it needn't be nearer the real one than the gap without."], "structure": {"cell": {"a": 8.327, "b": 11.834, "c": 15.157, "beta": 91.91}, "sites": [["Bi", "4a", -0.003, 0.0654, 0.0026], ["C", "4a", 0.0659, 0.2182, 0.1943], ["C", "4a", 0.4096, 0.078, 0.9561], ["C", "4a", 0.4248, 0.2833, 0.3022], ["N", "4a", 0.0193, 0.2965, 0.7704], ["N", "4a", 0.1135, 0.1301, 0.2419], ["N", "4a", 0.3899, 0.3734, 0.2538], ["N", "4a", 0.4643, 0.208, 0.7275], ["N", "4a", 0.4721, 0.1753, 0.9825], ["N", "4a", 0.4743, 0.0182, 0.4827], ["H", "4a", 0.0736, 0.2858, 0.712], ["H", "4a", 0.0609, 0.1113, 0.2996], ["H", "4a", 0.0684, 0.3543, 0.8123], ["H", "4a", 0.0689, 0.3228, 0.5249], ["H", "4a", 0.0716, 0.4811, 0.0251], ["H", "4a", 0.1905, 0.074, 0.2165], ["H", "4a", 0.3179, 0.4341, 0.2776], ["H", "4a", 0.445, 0.3878, 0.1959], ["H", "4a", 0.411, 0.2238, 0.7855], ["H", "4a", 0.4085, 0.1525, 0.686], ["H", "4a", 0.4225, 0.2492, 0.9612], ["H", "4a", 0.425, 0.0929, 0.4628], ["S", "4a", 0.1428, 0.2421, 0.0913], ["S", "4a", 0.2436, 0.0775, 0.883], ["S", "4a", 0.3397, 0.2656, 0.4038], ["Cl", "4a", 0.154, 0.1015, 0.6016], ["Cl", "4a", 0.2527, 0.4248, 0.6204], ["Cl", "4a", 0.3358, 0.4072, 0.89]], "relaxed_in": "r²SCAN+rVV10", "starting_structure": "a measured one from the Crystallography Open Database"}, "values": {"mean_charges_e": {"Bi": 1.56, "C": 1.1, "N": -1.3, "H": 0.48, "S": -0.23, "Cl": -0.71}, "charges_of_unlike_sites_e": {"C1": 1.08, "C2": 1.14, "C3": 1.08, "S1": -0.19, "S2": -0.29, "S3": -0.21}, "mean_basin_volumes_Å3": {"Bi": 21.5, "C": 6.1, "N": 16.1, "H": 3.2, "S": 29.6, "Cl": 33.2}}, "ground_state": {"method": "r²SCAN+rVV10", "program": "our DFT code", "energy_above_hull_meV_per_atom": 79, "magnetic_order": "none"}, "notes_on_the_results": {"notes": ["The basins leave out 3% of the cell, where the density is under 0.001 electrons per bohr³."]}, "run_times": {"this_property": ["Our DFT code, r²SCAN+rVV10 single point with Bader charges (56 atoms, 75 k-points): 33 s on 16 vCPUs (AMD EPYC)."]}}